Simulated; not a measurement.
{"formula": "TiCu6Al6", "space_group": "Immm", "property": "electric field gradients and quadrupole couplings", "method": {"name": "r²SCAN", "program": "dft", "known_error": "In our tests on 74 crystals, none a known magnet or with a U, 83 quadrupole couplings lay typically 10% from the measured ones, but small ones can be far off, and in four salts with nearly degenerate d orbitals Fe's Mössbauer splittings were mostly 1.6 to 3 times too large."}, "notes": ["The gradients are for atoms at rest. Vzz is the tensor's principal value of largest size. A coupling is the size of eQVzz/h, for the isotope's tabulated quadrupole moment Q (Stone, IAEA, INDC(NDS)-0833, 2021). A site's number counts its element's sites in the structure's order.", "The gradients are those of the magnetic state, whose order, uneven filling of the orbitals or slight distortion can give a site a gradient or an asymmetry that the structure's symmetry forbids. Where it makes a site's atoms differ, the largest is given. An NQR line leaves out the hyperfine field of that order, which would split it.", "The remaining notes are on the crystal's structure and ground state.", "r²SCAN can give a metal moments that are too large, or that the real one lacks, and can choose the wrong order."], "caution": "Some of these results are doubtful; see the notes after them.", "values": {"sites": {"Ti": {"Vzz_1e21_V_per_m2": -1.61, "asymmetry": 0.06, "isotope": "49Ti", "quadrupole_coupling_size_MHz": 9.59, "highest_NQR_line_MHz": 2.06}, "Cu1": {"Vzz_1e21_V_per_m2": 3.57, "asymmetry": 0.87, "Vzz_axis": "along b", "isotope": "63Cu", "quadrupole_coupling_size_MHz": 19.0, "highest_NQR_line_MHz": 10.6}, "Cu2": {"Vzz_1e21_V_per_m2": 3.71, "asymmetry": 0.97, "Vzz_axis": "at 79° to its shortest bond (to Cu)", "isotope": "63Cu", "quadrupole_coupling_size_MHz": 19.8, "highest_NQR_line_MHz": 11.3}, "Al1": {"Vzz_1e21_V_per_m2": 1.06, "asymmetry": 0.87, "isotope": "27Al", "quadrupole_coupling_size_MHz": 3.74, "highest_NQR_line_MHz": 1.01}, "Al2": {"Vzz_1e21_V_per_m2": 2.26, "asymmetry": 0.46, "isotope": "27Al", "quadrupole_coupling_size_MHz": 8.0, "highest_NQR_line_MHz": 2.31}, "Al3": {"Vzz_1e21_V_per_m2": 2.34, "asymmetry": 0.49, "isotope": "27Al", "quadrupole_coupling_size_MHz": 8.29, "highest_NQR_line_MHz": 2.38}}}, "structure": {"cell": {"a": 4.961, "b": 8.382, "c": 8.46}, "sites": [["Ti", "2a", 0, 0, 0], ["Cu", "4h", 0, 0.2615, 0.5], ["Cu", "8k", 0.25, 0.25, 0.25], ["Al", "4g", 0, 0.3405, 0], ["Al", "4i", 0, 0, 0.3406], ["Al", "4j", 0.5, 0, 0.1784]], "relaxed_in": "r²SCAN", "starting_structure": "a guess, made by putting other elements into another crystal's structure, and relaxing or resizing it with learned potentials"}, "ground_state": {"method": "r²SCAN", "program": "dft", "energy_above_hull_meV_per_atom": 0, "magnetic_order": "antiferromagnetic"}, "notes_on_the_results": {"notes": ["By Löwdin's projections, Cu1's d orbitals hold 9.72 electrons, and dxy + dx²−y² − (dxz + dyz)/2 − dz² is +0.02, with z along the axis of Vzz; Cu2's d orbitals hold 9.72 electrons, and dxy + dx²−y² − (dxz + dyz)/2 − dz² is +0.03, with z along the axis of Vzz. These counts move charge from anions to cations, so they compare only between sites with like neighbours, and to about 0.03 electron. A positive imbalance makes Vzz more positive, but uneven p orbitals, which aren't counted, often outweigh it.", "At Ti, Al1, Al2 and Al3, a coarser mesh of k-points may change the gradient by up to a quarter, or by 0.04 × 10²¹ V/m² where it is small.", "Where the asymmetry is near 1, Vzz's sign and axis say little."]}, "run_times": {"this_property": ["r²SCAN single point with electric field gradients, 2 runs (26 atoms, spin-polarised): 51 s (160 k-points) and 60 s (300 k-points) on 16 vCPUs (AMD EPYC).", "r²SCAN single point (26 atoms, 250 k-points, spin-polarised): 60 s on 16 vCPUs (AMD EPYC).", "Together these used 46 vCPU-minutes."]}}